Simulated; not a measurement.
{"formula": "Pd2Te2Se", "space_group": "P2_1/m", "property": "orbital make-up of the electronic states", "method": {"name": "r²SCAN, with Löwdin's projections of the states", "program": "our DFT code", "known_error": "In our tests on 61 crystals, our DFT code and VASP agreed within 0.05 eV on a centre and 1 point on a share nine times in ten, but another choice of orbitals often changes a share by 10 to 60% of itself, and typically moves a centre by 0.1 eV, or by 0.3 for an early metal's d and 0.7 for a metal's p."}, "notes": ["Our DFT code projects the states on free atoms' orbitals, made orthogonal by Löwdin's method, and our own script averages over energy, so counts and shares are approximate.", "A shell's centre is the mean energy of the middle 80% of its filled states, over all its element's atoms, and its marks are the means around their 10% and 90% points. Its count includes its share of the bonds, so a formally empty shell has one too.", "Energies are from the Fermi level, and states are counted down to −12 eV, or −17 for Te 5s, Te 5p and Se 4p. A shell may have gaps between its marks, so its centre is a mean and needn't be a level. Weight in a distant band can pull a mark far out, and the centre too.", "Densities of states are of both spins, and are converged to about 5%, except beside narrow peaks and in dips. Those at the Fermi level are averaged over about 0.1 eV, so beside a steep edge they take in its tail.", "The rest of the states lies in shells that aren't named, such as most elements' outer s, or in no orbital, as between the atoms. Most metals' empty p shells aren't projected on, so their neighbours' counts and shares take in part of that weight.", "These states are calculated without spin–orbit coupling, which would split Se 4p and Te 5p."], "structure": {"cell": {"a": 5.737, "b": 3.855, "c": 10.356, "beta": 92.65}, "sites": [["Pd", "2e", 0.001, 0.25, 0.1687], ["Pd", "2e", 0.7521, 0.25, 0.4146], ["Te", "2e", 0.2566, 0.25, 0.4097], ["Te", "2e", 0.7526, 0.25, 0.9367], ["Se", "2e", 0.2805, 0.25, 0.7544]], "relaxed_in": "r²SCAN", "starting_structure": "a calculated one from the Alexandria database"}, "values": {"filled_shells": {"Pd 4d": {"electrons_per_atom": 9.1, "centre_eV": -3.57, "lower_mark_eV": -5.3, "upper_mark_eV": -1.8}, "Te 5s": {"electrons_per_atom": 1.9, "centre_eV": -11.83, "lower_mark_eV": -12.5, "upper_mark_eV": -6.7}, "Te 5p": {"electrons_per_atom": 4.0, "centre_eV": -3.61, "lower_mark_eV": -5.8, "upper_mark_eV": -0.8}, "Se 4p": {"electrons_per_atom": 4.4, "centre_eV": -3.53, "lower_mark_eV": -5.9, "upper_mark_eV": -0.9}}, "states_at_the_fermi_level_per_eV_per_atom": 0.47, "mean_states_per_eV_per_atom_in_ranges_from_the_fermi_level": {"−1.5 to 0 eV": 0.49, "−0.3 to 0 eV": 0.49, "0 to 0.3 eV": 0.49, "0 to 1.5 eV": 0.67}, "shares_at_the_fermi_level_percent": {"Te 5p": 47, "Pd 4d": 28, "Se 4p": 16, "Te 5s": 3, "the rest": 5}, "states_at_the_fermi_level_per_eV_per_atom_of_its_element": {"Pd 4d": 0.34, "Te 5s": 0.033, "Te 5p": 0.56, "Se 4p": 0.39}}, "ground_state": {"method": "r²SCAN", "program": "our DFT code", "energy_above_hull_meV_per_atom": 50, "magnetic_order": "none"}, "notes_on_the_results": {"notes": ["Within 1.5 eV of the Fermi level the density of states, per eV and atom and averaged over about 0.1 eV, is highest (0.90) at +1.40 eV. Within 1.5 eV of the Fermi level it is lowest (0.36) at −0.70 eV."]}, "run_times": {"this_property": ["Our DFT code, r²SCAN single point with density of states (10 atoms, 216 k-points, 1,428-point k-mesh for the density of states): 37 s on 16 vCPUs (AMD EPYC)."]}}